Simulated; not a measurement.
{"film": "Ru", "face": "Ru(0001)", "precursor": "Ru(dmbd)(CO)3", "co_reactants": ["HI", "H2"], "abbreviations": {"dmbd": "2,3-dimethylbutadiene, C6H10"}, "about": "A calculated cycle of thermal atomic layer deposition (ALD), in growth on one face of the film itself, so it says nothing of nucleation on another material. Its values are calculated, and use a measurement only where they say so. The precursor and the process may never have been tried, and volatility wasn't calculated. * marks an adsorbed species, (g) a gas and (s) a solid. Formulas show which atoms are joined, and no multiple bonds.", "caveat": "In rev-vdW-DF2's tests of this slab with Cl, CO and an adatom, a finer k-mesh than the energies' moved an energy of adsorption by up to 0.01 eV (0.5%), a wider cell (where the site was the same) by 0.01 eV (0.6%), and more held layers by 0.07 eV (3.3%), where the percentages are of those energies' mean size.", "series": ["Thermal ALD on Ru(0001) with HI and then H2, in which the metal's precursor changes", "Thermal ALD on Ru(0001) from Ru(dmbd)(CO)3, in which the co-reactant changes", "Thermal ALD from Ru(dmbd)(CO)3 and HI and then H2, in which the film or its face changes"], "conditions": "Ru(dmbd)(CO)3 at 10 Pa for 2 s, then HI at 100 Pa for 10 s, then H2 at 100 Pa for 10 s, each followed by 5 s in vacuum.", "method": {"slab": "The slab was cut from the crystal at rev-vdW-DF2's lattice (a = 2.711, c = 4.276 Å), and is 6.4 Å thick, with its lowest 50% of atoms held.", "dft": "Plane-wave PAW DFT in our DFT code. Each adsorbed fragment and each step was calculated alone on a slab about 11 to 14 Å wide. Learned potentials proposed poses and paths, and rev-vdW-DF2 gave the structures and the adsorbates' harmonic vibrations. r²SCAN+rVV10, optB88-vdW and RPBE are single points on those. optB88-vdW is close kin to rev-vdW-DF2, so their agreement shows little. RPBE has no dispersion, and can leave a molecule unbound on those structures, which acts as a false barrier to its landing, so its kinetics means little for bulky precursors.", "network": "The steps were listed by rule: the loss of each ligand, the scissions of small fragments, chosen transfers of H and of ligands, and the ways to volatile products. A step outside that list may be faster. A metal complex or silane that any of our cycles doses is taken only in the pose in which it lands, even where a step makes it on the face. Some have a form that is lower by 0.2 to about 2 eV, so such a step can be far too slow. A larger ligand breaks down only by the one or two routes that a rough search with the learned potential PET-MAD found easiest, and takes H in one order. That choice matters: for one Ru precursor, adding other cycles' carbon fragments cut the growth 7 to 600 times, and the precursor's own deposition thousands of times.", "rates": "Harmonic transition-state theory, on the adsorbates' own modes less a saddle's lowest, with those under 50 cm⁻¹ raised to that, and ideal gases with their full entropy. There's no tunnelling, and equivalent paths count once. Diffusion and a molecule's landing in its adsorbed state are assumed to have no barrier. An atom joins or leaves a solid, with no barrier, as a bare adatom. On a flat face a lone one usually lies well above the solid, so the last ligand may leave more easily at a real step or island. A metal atom can also do so with one of the face's O, as at a kink, and in a further run with one halogen. Either can give etching, which may or may not be real. Where DFT's layers of a compound film's own elements, or of Al or Zn, gather into islands, atoms also pass straight between those and the solids, which can speed etching as well as growth, though a step's values are a lone adatom's. Other atoms first have to leave theirs.", "simulation": "Our own mean-field rate equations, with 15 sites a nm² and nothing fitted to measurements, ran from the clean face for up to 100 cycles. Residues can go on building up for thousands, so even a growth that isn't marked as still changing may later fall, or stop. By-products never return, one with a metal, Si or B but no C or H leaves no faster than its vapour pressure in that functional allows (where it isn't also a reactant, and the calculated solids and 100 Pa of O2 can make it up; RPBE's is often many powers of ten above the others', and can give false etching), and the face keeps its structure. In a cycle, residues stay on top and block the face, and a solid that their chemical potentials favour is only noted. The precursor was also run by itself, on the steps that all its cycles on this face share, and once more with its metal's carbides, nitrides, oxides and phosphides free to grow and one atomic layer of the film within reach. Any carbon of its own can also become graphite, with no barrier, in a third such run, and in no other. In those three its own O, and its N except on a nitride, are crowded as its other fragments are. No other solid has a surface of its own, so the model can miss the growth of an oxide that ends a real window. The cycles ended sooner only where they repeated exactly, or were very slow to integrate. Any others are marked as still changing if their deposit varied by over 5% plus 0.005 atoms a nm² in the last 30, unless they swing. A swing's mean can depend on the time steps. Bare foreign adatoms that are under 1e-20 a site name no solid, unless the face also holds islands of them, or bare carbon chains.", "crowding": "A fragment's binding weakens as in DFT's layers of it, or of one with the same two or more atoms other than H, and steeply beyond the densest, which a small cell can make too sharp for a large ligand. Any other, and NH3, is raised by the layer's spreading pressure times its van der Waals footprint, and if it's volatile by at most its binding. Any attraction in DFT's layers is left out, unless single atoms gather into islands. A gas with a calculated vapour pressure counts as volatile above 1e-4 Pa, a sharp switch that can itself start or stop the growth. Only this cycle's own layers lend their curves, so another cycle on this face may crowd the same fragment differently. A molecule that may lie on top of the layer takes almost no room, so one that evaporates slowly can pile up past a layer. A metal complex's saddle is raised as its reactants are, and any other by the mean of its two sides. There are no hydrogen bonds between unlike species, so NH3 and H2O are hindered too much. In 5678 of our rev-vdW-DF2 calculations of a fragment or a saddle in a layer of another, made after this rule was chosen, the mean rise was 0.52 eV, and 0.80 eV by this rule, whose mean error was 0.50 eV (77% of the rises' mean size). 40% of those layers were of O, CO, Cl or F, and 75% on pure metals. A full layer can jam, since a step's products need their whole size in it, which can give a false lack of growth. Growth can be very sensitive to those sizes: making one residue 7% smaller cut one cycle's a hundredfold, and giving fragments that differ only in H their own sizes, in place of one, moved some onsets by over 200 K, in several functionals alike. The model also assumes that H crowds only H, that bare metal atoms crowd only each other, that a co-reactant's own O, N, halogen, Si, B, Al or Zn species crowd only each other (but for O beside a halide or oxide precursor), and that all the rest crowd each other. In DFT's layers those groups do crowd each other. The assumption stands in for a real layer's defects and for reactions on top of it, so the groups' amounts can add up to more than a real face holds. One further run has a single group. Where a layer was calculated in two cells, and its lone fragment binds more strongly in the wider one than in the narrower, that gain is left out, as is any smaller repulsion."}, "checks_against_measurements": ["This model missed our pass mark against published processes (70% of each outcome right, and temperatures within 50 K, better than guessing their median and 75% in order). So did an earlier version, whose cases guided its changes. It ran at its own doses, on flat faces, and is fitted to no case, but wasn't built blind to any. Growth counted, self-limited or not, at any temperature that the paper tried, unless one foreign solid stayed favoured. The figures are rev-vdW-DF2's. Its new cases are too few for a pass. Of 6 processes that grew the metal, it grew it in 3, but all of those are just old cases with one more dose. In 6 that grew an oxide or a nitride, it grew no metal, but nothing else either. For 7 precursors, its temperatures of decomposition were a mean 219 K from the published ones (42% of the absolute temperature; +162 K with its sign), or 120 K (23%; +40 K) if their carbon can become graphite, against 85 K for guessing their median. Many of the published ones are only upper bounds, and one is disputed. On the old cases, which are no test of the changes, it grew the metal in 19 of the 24 that did (RPBE in 4, and rev-vdW-DF2 in 2 if every adsorbate crowds every other), and wrongly in 3 of the 11 that didn't. It was off by 78 K (16%; +58 K) in 18 lowest reported temperatures of growth, against 47 K for guessing, and by 267 K (50%; +255 K) in 8 of decomposition, or 126 K (24%; +37 K) with graphite, against 86 K. Temperatures outside 50 to 650 °C count as those ends, and without graphite 9 of the 15 precursors didn't decompose below 650 °C. Most of the processes that grew the metal burn the ligands of Ru, Rh or Ir, and none confirms the model's growth from a chloride, or of a silicide or an aluminide.", "Against the tabulated enthalpies of 26 whole reactions of 12 precursors (halides, carbonyls and RuO₄), for each molecule of precursor, the mean absolute error was 1.57 eV (47% of the mean size) in rev-vdW-DF2, 1.59 (47%) in r²SCAN+rVV10, 1.94 (57%) in optB88-vdW and 1.76 (52%) in RPBE. Every one was too far uphill in every method, so the methods' spread doesn't show this error. VASP repeated three of them in all but RPBE, and was a further 0.05 to 0.36 eV uphill (2% to 13% of the error). In rev-vdW-DF2, 93 differences between them of over 0.3 eV (5.1 on average) were 15% off, and 95% had the right sign. So rev-vdW-DF2 missed our pass mark (0.5 eV and 15%). For 3 that burn two precursors' ligands, the mean absolute error was 5.53 eV (8.9% of the mean size) in rev-vdW-DF2, 4.46 (7.1%) in r²SCAN+rVV10, 5.67 (9.1%) in optB88-vdW and 4.88 (7.8%) in RPBE. So rev-vdW-DF2 missed our pass mark (the same).", "Against 15 barriers of small molecules on Ru, Rh, Ir and NiAl, derived from measurements (three are those of functionals that match molecular beams, one of them RPBE), the mean absolute error was 0.41 eV (46% of the mean size) in rev-vdW-DF2, 0.50 (55%) in r²SCAN+rVV10, 0.35 (39%) in optB88-vdW and 0.16 (18%) in RPBE. On average rev-vdW-DF2 put the 7 from the gas 0.56 eV (77%) too low, the 5 splittings on the surface 0.29 eV (31%) too low and the 3 recombinations 0.28 eV (22%) too high. In rev-vdW-DF2, 29 differences between them of over 0.2 eV (0.87 on average) were 58% off, and 86% had the right sign. So rev-vdW-DF2 missed our pass mark (0.2 eV and 25%, with differences under 50% off and 85% right in sign). RPBE met it. Trends between faces are barely tested. No measured case had a halogen, a precursor or a large ligand, or was on Mo or a silicide.", "Against 9 binding energies of H, O and small molecules on Ru, Rh and Ir, derived from measurements, the mean absolute error was 0.33 eV (29% of the mean size) in rev-vdW-DF2, 0.49 (43%) in r²SCAN+rVV10, 0.33 (29%) in optB88-vdW and 0.29 (25%) in RPBE. In rev-vdW-DF2, all of them were too strong. RPBE's error is mostly that of NH₃ and two alkanes, which it binds too weakly or not at all. In rev-vdW-DF2, 7 differences between them of over 0.2 eV (0.61 on average) were 25% off, and 100% had the right sign. So rev-vdW-DF2 missed our pass mark (0.2 eV and 25%, with differences under 50% off and 85% right in sign). Trends between faces are barely tested. No measured case had a halogen, a precursor or a large ligand, or was on Mo or a compound."], "this_network": {"fragments": 66, "steps": {"with a saddle": 85, "with no saddle on their lowest proposed path": 4, "with an estimated top": 4, "dropped, since a fragment of theirs falls apart by itself": 1}, "layers": 12}, "how_steps_are_given": "Each functional's list is the reaction energy and the barrier (electronic, in eV), and log10 of the rate constant per second at 200, 300 and 400 °C. All are for the bare face, and count from reactants that lie apart, so crowding changes them. A rate is the constant times each reactant's coverage, and a landing's is for one site at its dose's pressure. The bonds and the prefactor are rev-vdW-DF2's, and the prefactor goes with the electronic barrier at 300 °C. The lists of fastest steps rank only scissions, chosen transfers and desorption, and not additions or most other reverse steps, which may be faster.", "cycle": {"simulation": "rev-vdW-DF2's at 325 °C", "outcome": "self-limited growth, with solid C favoured", "its last cycle's balance for each Ru atom, to two figures, without traces but with side reactions, which an endless supply of gas can make huge": "Ru(dmbd)(CO)3(g) + 15 HI(g) → Ru(s) + 1.8 C2H4(g) + 0.17 C2H2(g) + 3 CO(g) + 4.9 H2(g) + 7.6 I2(g) + 1.9 CH4(g)", "doubt": "For its gases to leave at 325 °C, the model's crowding has to weaken their binding: I2's by at least 3.1 eV. On a real face they may stay, or react in another way.", "route": "One closed route along that cycle's net flows, for one unit of Ru. Others run beside it, so its net reaction needn't be the balance. On balance this route takes up no HI.", "net": {"reaction": "Ru(dmbd)(CO)3(g) + H2(g) → Ru(s) + 3 C2H4(g) + 3 CO(g)", "electronic energy, and free energy at 200, 300 and 400 °C with each gas at 1 bar, in eV": {"rev-vdW-DF2": [4.12, 0.91, 0.29, -0.33], "r²SCAN+rVV10": [4.41, 1.21, 0.58, -0.03], "optB88-vdW": [3.98, 0.77, 0.15, -0.47], "RPBE": [3.24, 0.04, -0.59, -1.21]}, "agreement": "The functionals disagree on the sign at 300 °C, where they differ by up to 1.17 eV, or 291% of its mean size.", "by_other_methods": {"about": "Enthalpy at 298 K, partly from measurement. The gases and the solid's free atoms are in each method, in Gaussians, with rev-vdW-DF2's vibrations. The atoms condense by their elements' measured enthalpies of sublimation (CRC Handbook, 2000), and a compound forms from its elements in rev-vdW-DF2. It has no spin–orbit coupling, whose lowering of a heavy atom would put deposition further downhill. No rate or simulation uses it. Against the tabulated enthalpies of 12 reductions of gaseous halides and oxides by H₂, the mean absolute error was 0.46 eV (20% of the mean size) in ωB97M-V, 0.55 (23%) in ωB97M(2) and 0.35 (15%) in CCSD(T). So ωB97M-V missed our pass mark (0.5 eV and 15%). On the 26 reactions by which the slabs' methods were checked, the mean absolute error was 0.72 eV (21% of the mean size) in ωB97M-V, 0.85 (25%) in ωB97M(2) and 0.32 (9.4%) in CCSD(T). On the 3 that burn ligands, the mean absolute error was 1.68 eV (2.7% of the mean size) in ωB97M-V, 1.68 (2.7%) in ωB97M(2) and 0.32 (2.1%) in CCSD(T) (on the 1 that gave a value). No scored case had Rh or Ir.", "enthalpy_at_25_°C_eV": {"CCSD(T)": 2.99, "ωB97M-V": 2.51, "ωB97M(2)": 3.52}}}, "doses": [{"dose": "Ru(dmbd)(CO)3", "sum": "Ru(dmbd)(CO)3(g) → Ru(s) + CH3C(C)CCH* + 3 CO(g) + 5/2 H2(g) + CH*", "steps": [{"step": "Ru(dmbd)(CO)3(g) → Ru(dmbd)(CO)3*", "rev-vdW-DF2": [-3.77, 0.0, 3.7, 3.7, 3.6], "r²SCAN+rVV10": [-4.39, 0.0, 3.7, 3.7, 3.6], "optB88-vdW": [-3.63, 0.0, 3.7, 3.7, 3.6], "RPBE": [-0.92, 0.0, 3.7, 3.7, 3.6]}, {"step": "Ru(dmbd)(CO)3* → Ru(CH3C(CH)C(CH2)CH3)(CO)3* + H*", "note": "Its top is the highest of several saddles.", "rev-vdW-DF2": [-0.33, 0.28, 12.8, 12.9, 13.0], "r²SCAN+rVV10": [-0.41, 0.17, 13.0, 13.1, 13.1], "optB88-vdW": [-0.18, 0.41, 11.4, 11.7, 12.0], "RPBE": [-0.36, 0.57, 9.6, 10.3, 10.8], "bonds_at_the_saddle": "C–H 1.59 Å", "log10_prefactor": 15.3}, {"step": "Ru(CH3C(CH)C(CH2)CH3)(CO)3* → Ru(CO)3* + CH3C(CH)C(CH2)CH3*", "rev-vdW-DF2": [-0.63, 0.07, 11.8, 12.0, 12.1], "r²SCAN+rVV10": [-0.69, 0.11, 11.4, 11.6, 11.8], "optB88-vdW": [-0.53, 0.0, 12.7, 12.7, 12.7], "RPBE": [-0.53, 0.0, 13.0, 13.1, 13.1], "bonds_at_the_saddle": "Ru–C 2.80 Å", "log10_prefactor": 12.6}, {"step": "CH3C(CH)C(CH2)CH3* → CH3C(C)C(CH2)CH3* + H*", "rev-vdW-DF2": [-0.33, 0.25, 11.4, 11.7, 12.0], "r²SCAN+rVV10": [-0.37, 0.25, 11.4, 11.8, 12.0], "optB88-vdW": [-0.31, 0.27, 11.2, 11.6, 11.8], "RPBE": [-0.33, 0.25, 11.4, 11.7, 12.0], "bonds_at_the_saddle": "C–H 1.59 Å", "log10_prefactor": 13.9}, {"step": "CH3C(C)C(CH2)CH3* → CH3C(C)C(CH)CH3* + H*", "rev-vdW-DF2": [-0.56, 0.18, 12.2, 12.4, 12.5], "r²SCAN+rVV10": [-0.62, 0.16, 12.5, 12.6, 12.7], "optB88-vdW": [-0.47, 0.27, 11.3, 11.6, 11.9], "RPBE": [-0.53, 0.21, 11.9, 12.1, 12.3], "bonds_at_the_saddle": "C–H 1.49 Å", "log10_prefactor": 14.0}, {"step": "CH3C(C)C(CH)CH3* → CH3C(C)CCH3* + CH*", "rev-vdW-DF2": [0.05, 0.79, 4.9, 6.4, 7.4], "r²SCAN+rVV10": [-0.07, 0.83, 4.5, 6.0, 7.1], "optB88-vdW": [0.05, 0.81, 4.8, 6.2, 7.3], "RPBE": [0.14, 0.83, 4.5, 6.0, 7.1], "bonds_at_the_saddle": "C–C 1.94 Å", "log10_prefactor": 13.3}, {"step": "Ru(CO)3* → Ru(CO)2* + CO*", "note": "Its top isn't a converged saddle, but is held where a learned potential's was.", "rev-vdW-DF2": [-0.11, 0.21, 11.0, 11.3, 11.6], "r²SCAN+rVV10": [-0.18, 0.24, 10.7, 11.1, 11.4], "optB88-vdW": [-0.08, 0.23, 10.8, 11.2, 11.5], "RPBE": [-0.05, 0.26, 10.4, 10.9, 11.2], "log10_prefactor": 13.2}, {"step": "CH3C(C)CCH3* → CH3C(C)CCH2* + H*", "rev-vdW-DF2": [-0.33, 0.33, 10.5, 10.9, 11.2], "r²SCAN+rVV10": [-0.35, 0.35, 10.2, 10.7, 11.1], "optB88-vdW": [-0.26, 0.41, 9.7, 10.2, 10.7], "RPBE": [-0.22, 0.42, 9.6, 10.2, 10.6], "bonds_at_the_saddle": "C–H 1.55 Å", "log10_prefactor": 13.8}, {"step": "CH3C(C)CCH2* → CH3C(C)CCH* + H*", "rev-vdW-DF2": [-0.32, 0.38, 10.3, 10.9, 11.2], "r²SCAN+rVV10": [-0.39, 0.34, 10.7, 11.2, 11.5], "optB88-vdW": [-0.21, 0.48, 9.3, 10.0, 10.5], "RPBE": [-0.26, 0.42, 9.9, 10.5, 10.9], "bonds_at_the_saddle": "C–H 1.52 Å", "log10_prefactor": 14.2}, {"step": "Ru(CO)2* → Ru(CO)* + CO*", "rev-vdW-DF2": [0.18, 0.41, 9.1, 9.9, 10.5], "r²SCAN+rVV10": [0.25, 0.51, 8.0, 9.0, 9.7], "optB88-vdW": [0.07, 0.33, 10.0, 10.6, 11.1], "RPBE": [-0.23, 0.13, 12.1, 12.4, 12.6], "bonds_at_the_saddle": "Ru–O 3.27 Å", "log10_prefactor": 13.5}, {"step": "Ru(CO)* → Ru* + CO*", "rev-vdW-DF2": [-0.19, 0.27, 10.0, 10.5, 10.9], "r²SCAN+rVV10": [-0.21, 0.27, 9.9, 10.5, 10.8], "optB88-vdW": [-0.22, 0.26, 10.1, 10.5, 10.9], "RPBE": [-0.22, 0.31, 9.6, 10.2, 10.6], "bonds_at_the_saddle": "Ru–C 2.84 Å", "log10_prefactor": 12.9}, {"step": "CO* → CO(g)", "times": "3", "rev-vdW-DF2": [2.03, 2.03, -5.3, -1.7, 0.8], "r²SCAN+rVV10": [2.22, 2.22, -7.3, -3.4, -0.6], "optB88-vdW": [1.99, 1.99, -4.8, -1.3, 1.1], "RPBE": [1.65, 1.65, -1.2, 1.7, 3.7], "log10_prefactor": 16.2}, {"step": "2 H* → H2*, with no saddle by assumption", "times": "5/2", "note": "Many starts of H2* fell apart as they relaxed on the learned potential PET-MAD, so the simulation lets it split and rejoin with no saddle, beside any path that has one. DFT didn't test that.", "reaction_energy_eV": {"rev-vdW-DF2": 0.71, "r²SCAN+rVV10": 0.77, "optB88-vdW": 0.67, "RPBE": 0.66}}, {"step": "H2* → H2(g)", "times": "5/2", "rev-vdW-DF2": [0.52, 0.52, 9.1, 9.9, 10.5], "r²SCAN+rVV10": [0.69, 0.69, 7.3, 8.5, 9.3], "optB88-vdW": [0.44, 0.44, 9.9, 10.6, 11.1], "RPBE": [0.28, 0.28, 11.6, 12.0, 12.3], "log10_prefactor": 14.5}, {"step": "Ru* → Ru(s)", "reaction_energy_eV": {"rev-vdW-DF2": -1.34, "r²SCAN+rVV10": -1.37, "optB88-vdW": -1.26, "RPBE": -1.24}}]}, {"dose": "H2", "sum": "CH3C(C)CCH* + 7/2 H2(g) + CH* → 3 C2H4(g)", "steps": [{"step": "CH3C(C)CCH* → CH3CC* + CHC*", "rev-vdW-DF2": [0.06, 1.25, 0.7, 2.9, 4.5], "r²SCAN+rVV10": [-0.05, 1.25, 0.6, 2.9, 4.5], "optB88-vdW": [0.12, 1.32, 0.0, 2.3, 4.0], "RPBE": [0.09, 1.33, -0.2, 2.2, 3.9], "bonds_at_the_saddle": "C–C 1.92 Å", "log10_prefactor": 13.9}, {"step": "CH3CC* → CH3C* + C*", "rev-vdW-DF2": [-0.33, 0.95, 3.1, 4.8, 6.0], "r²SCAN+rVV10": [-0.43, 0.98, 2.9, 4.6, 5.9], "optB88-vdW": [-0.35, 0.95, 3.2, 4.9, 6.1], "RPBE": [-0.28, 0.96, 3.0, 4.7, 5.9], "bonds_at_the_saddle": "C–C 2.07 Å", "log10_prefactor": 13.2}, {"step": "H2(g) → H2*", "times": "7/2", "rev-vdW-DF2": [-0.52, 0.0, 5.8, 5.7, 5.7], "r²SCAN+rVV10": [-0.69, 0.0, 5.8, 5.7, 5.7], "optB88-vdW": [-0.44, 0.0, 5.8, 5.7, 5.7], "RPBE": [-0.28, 0.0, 5.8, 5.7, 5.7]}, {"step": "CH3C* → CH2C* + H*", "rev-vdW-DF2": [-0.1, 0.47, 8.3, 8.9, 9.4], "r²SCAN+rVV10": [-0.18, 0.42, 8.8, 9.3, 9.8], "optB88-vdW": [-0.01, 0.56, 7.3, 8.1, 8.7], "RPBE": [0.08, 0.64, 6.5, 7.5, 8.2], "bonds_at_the_saddle": "C–H 1.61 Å", "log10_prefactor": 13.1}, {"step": "H2* → 2 H*, with no saddle by assumption", "times": "7/2", "note": "Many starts of H2* fell apart as they relaxed on the learned potential PET-MAD, so the simulation lets it split and rejoin with no saddle, beside any path that has one. DFT didn't test that.", "reaction_energy_eV": {"rev-vdW-DF2": -0.71, "r²SCAN+rVV10": -0.77, "optB88-vdW": -0.67, "RPBE": -0.66}}, {"step": "CH* + C* → CHC*", "rev-vdW-DF2": [0.3, 1.35, -1.4, 1.1, 2.9], "r²SCAN+rVV10": [0.41, 1.48, -2.8, 0.0, 1.9], "optB88-vdW": [0.32, 1.36, -1.5, 1.1, 2.8], "RPBE": [0.26, 1.31, -0.9, 1.5, 3.2], "bonds_at_the_saddle": "C–C 2.12 Å", "log10_prefactor": 13.0}, {"step": "CHC* + H* → CH2C*", "times": "2", "rev-vdW-DF2": [0.1, 0.9, 3.8, 5.4, 6.6], "r²SCAN+rVV10": [0.18, 0.94, 3.3, 5.1, 6.3], "optB88-vdW": [-0.03, 0.91, 3.7, 5.4, 6.6], "RPBE": [-0.05, 0.89, 3.9, 5.6, 6.8], "bonds_at_the_saddle": "C–H 1.48 Å", "log10_prefactor": 13.4}, {"step": "CH2C* + H* → CH2CH*", "times": "3", "rev-vdW-DF2": [0.52, 0.62, 6.5, 7.7, 8.5], "r²SCAN+rVV10": [0.57, 0.66, 6.1, 7.3, 8.2], "optB88-vdW": [0.5, 0.62, 6.5, 7.7, 8.5], "RPBE": [0.49, 0.6, 6.7, 7.8, 8.6], "bonds_at_the_saddle": "C–H 1.52 Å", "log10_prefactor": 13.1}, {"step": "CH2CH* + H* → C2H4*", "times": "3", "rev-vdW-DF2": [0.31, 0.59, 6.7, 7.9, 8.7], "r²SCAN+rVV10": [0.35, 0.62, 6.4, 7.6, 8.4], "optB88-vdW": [0.27, 0.59, 6.7, 7.9, 8.7], "RPBE": [0.28, 0.58, 6.8, 8.0, 8.7], "bonds_at_the_saddle": "C–H 1.57 Å", "log10_prefactor": 13.1}, {"step": "C2H4* → C2H4(g)", "times": "3", "rev-vdW-DF2": [1.45, 1.45, 1.4, 4.1, 6.0], "r²SCAN+rVV10": [1.72, 1.72, -1.5, 1.7, 3.9], "optB88-vdW": [1.28, 1.28, 3.3, 5.6, 7.3], "RPBE": [0.53, 0.53, 11.2, 12.2, 12.9], "log10_prefactor": 16.9}]}]}, "competing_reactions": {"fastest_steps_of_each_reactant_and_ligand": {"Ru(dmbd)(CO)3*": [{"step": "Ru(dmbd)(CO)3* → Ru(CH3C(CH)C(CH2)CH3)(CO)3* + H*", "values": "as above"}, {"step": "Ru(dmbd)(CO)3* → Ru(dmbd)(CO)2* + CO*", "rev-vdW-DF2": [-0.43, 0.2, 10.1, 10.6, 10.9], "r²SCAN+rVV10": [-0.44, 0.17, 10.5, 10.9, 11.1], "optB88-vdW": [-0.41, 0.27, 9.4, 10.0, 10.4], "RPBE": [-0.95, 0.0, 12.6, 12.6, 12.6], "bonds_at_the_saddle": "Ru–C 2.49 Å", "log10_prefactor": 12.4}, {"step": "Ru(dmbd)(CO)3* → Ru(CO)3* + dmbd*", "note": "Its top isn't a converged saddle, but is held where a learned potential's was.", "rev-vdW-DF2": [-0.54, 0.3, 2.7, 4.3], "r²SCAN+rVV10": [-0.63, 1.33, -0.3, 2.1, 3.9], "optB88-vdW": [-0.34, 1.31, -0.1, 2.3, 4.0], "RPBE": [-0.5, 1.12, 1.9, 4.0, 5.4], "log10_prefactor": 13.8}, {"step": "Ru(dmbd)(CO)3* → Ru(dmbd)(CO)3(g)", "rev-vdW-DF2": [3.77, 3.77, -20.1, -13.1, -8.2], "r²SCAN+rVV10": [4.39, 4.39, -26.7, -18.5, -12.8], "optB88-vdW": [3.63, 3.63, -18.7, -11.9, -7.1], "RPBE": [0.92, 0.92, 10.2, 12.0, 13.1], "log10_prefactor": 20.1}], "HI*": [{"step": "HI* → H* + I*", "note": "Its top isn't a converged saddle, but is held where a learned potential's was.", "rev-vdW-DF2": [-2.42, 0.0, 12.5, 12.5, 12.5], "r²SCAN+rVV10": [-2.64, 0.0, 12.5, 12.5, 12.5], "optB88-vdW": [-2.32, 0.0, 12.4, 12.4, 12.4], "RPBE": [-2.24, 0.02, 12.3, 12.3, 12.3], "log10_prefactor": 12.5}, {"step": "HI* + O* → OH* + I*", "rev-vdW-DF2": [-1.69, 0.02, 12.2, 12.2, 12.2], "r²SCAN+rVV10": [-1.84, 0.02, 12.1, 12.1, 12.1], "optB88-vdW": [-1.62, 0.02, 12.2, 12.2, 12.2], "RPBE": [-1.57, 0.07, 11.6, 11.7, 11.8], "bonds_at_the_saddle": "I–H 1.71 Å, H–O 1.71 Å", "log10_prefactor": 12.3}, {"step": "HI* → HI(g)", "rev-vdW-DF2": [0.78, 0.78, 6.7, 8.0, 8.9], "r²SCAN+rVV10": [0.9, 0.9, 5.5, 7.0, 8.1], "optB88-vdW": [0.77, 0.77, 6.8, 8.1, 9.0], "RPBE": [0.17, 0.17, 13.0, 13.1, 13.1], "log10_prefactor": 14.9}], "H2*": [{"step": "H2* → 2 H*", "rev-vdW-DF2": [-0.71, 0.04, 13.0, 13.1, 13.1], "r²SCAN+rVV10": [-0.77, 0.02, 13.0, 13.1, 13.1], "optB88-vdW": [-0.67, 0.05, 13.0, 13.1, 13.1], "RPBE": [-0.66, 0.04, 13.0, 13.1, 13.1], "bonds_at_the_saddle": "H–H 1.18 Å", "log10_prefactor": 13.4}, {"step": "H2* → H2(g)", "values": "as above"}], "dmbd*": [{"step": "dmbd* → CH3C(CH)C(CH2)CH3* + H*", "rev-vdW-DF2": [-0.42, 0.22, 11.9, 12.1, 12.3], "r²SCAN+rVV10": [-0.47, 0.22, 11.8, 12.1, 12.3], "optB88-vdW": [-0.37, 0.27, 11.4, 11.7, 11.9], "RPBE": [-0.39, 0.25, 11.5, 11.8, 12.0], "bonds_at_the_saddle": "C–H 1.56 Å", "log10_prefactor": 14.0}, {"step": "dmbd* → dmbd(g)", "rev-vdW-DF2": [2.54, 2.54, -9.0, -4.2, -0.8], "r²SCAN+rVV10": [2.95, 2.95, -13.4, -7.8, -3.9], "optB88-vdW": [2.28, 2.28, -6.2, -1.9, 1.1], "RPBE": [0.68, 0.68, 10.8, 12.2, 13.1], "log10_prefactor": 18.2}], "CO*": [{"step": "CO* → CO(g)", "values": "as above"}, {"step": "CO* → C* + O*", "rev-vdW-DF2": [-0.25, 2.03, -8.7, -5.1, -2.5], "r²SCAN+rVV10": [-0.44, 2.07, -9.1, -5.4, -2.8], "optB88-vdW": [-0.18, 2.13, -9.8, -5.9, -3.2], "RPBE": [0.21, 2.42, -12.9, -8.5, -5.4], "bonds_at_the_saddle": "C–O 1.77 Å", "log10_prefactor": 12.8}]}, "the_precursor_alone": {"about": "One dose and purge of the precursor on the clean face at 400 °C, in rev-vdW-DF2's simulation.", "gases_given_off_less_taken_up_per_nm2": {"H2(g)": 8.7, "CO(g)": 8.7, "Ru(dmbd)(CO)3(g)": -2.9, "C2H2(g)": 0.25}, "left_on_each_nm2": {"CH3C(C)CCH*": 2.7, "C2*": 1.5, "CH*": 0.096, "CHC*": 0.061}, "one_of_its_routes": "Ru(dmbd)(CO)3(g) → Ru(s) + CH3C(C)CCH* + 1/2 C2H2(g) + 3 CO(g) + 5/2 H2(g)", "steps": [{"step": "Ru(dmbd)(CO)3(g) → Ru(dmbd)(CO)3*", "values": "as above"}, {"step": "Ru(dmbd)(CO)3* → Ru(CH3C(CH)C(CH2)CH3)(CO)3* + H*", "values": "as above"}, {"step": "Ru(CH3C(CH)C(CH2)CH3)(CO)3* → Ru(CO)3* + CH3C(CH)C(CH2)CH3*", "values": "as above"}, {"step": "CH3C(CH)C(CH2)CH3* → CH3C(C)C(CH2)CH3* + H*", "values": "as above"}, {"step": "CH3C(C)C(CH2)CH3* → CH3C(C)C(CH)CH3* + H*", "values": "as above"}, {"step": "CH3C(C)C(CH)CH3* → CH3C(C)CCH3* + CH*", "values": "as above"}, {"step": "Ru(CO)3* → Ru(CO)2* + CO*", "values": "as above"}, {"step": "CH3C(C)CCH3* → CH3C(C)CCH2* + H*", "values": "as above"}, {"step": "CH3C(C)CCH2* → CH3C(C)CCH* + H*", "values": "as above"}, {"step": "Ru(CO)2* → Ru(CO)* + CO*", "values": "as above"}, {"step": "Ru(CO)* → Ru* + CO*", "values": "as above"}, {"step": "CO* → CO(g)", "times": "3", "values": "as above"}, {"step": "2 CH* → C2H2*", "times": "1/2", "rev-vdW-DF2": [0.42, 1.22, -0.2, 2.1, 3.7], "r²SCAN+rVV10": [0.53, 1.34, -1.6, 1.0, 2.7], "optB88-vdW": [0.45, 1.23, -0.4, 2.0, 3.6], "RPBE": [0.38, 1.17, 0.3, 2.5, 4.1], "bonds_at_the_saddle": "C–C 2.09 Å", "log10_prefactor": 12.8}, {"step": "C2H2* → C2H2(g)", "times": "1/2", "rev-vdW-DF2": [3.22, 3.22, -17.1, -11.2, -7.1], "r²SCAN+rVV10": [3.5, 3.5, -20.1, -13.7, -9.2], "optB88-vdW": [3.0, 3.0, -14.8, -9.3, -5.5], "RPBE": [2.42, 2.42, -8.7, -4.2, -1.1], "log10_prefactor": 17.1}, {"step": "2 H* → H2*, with no saddle by assumption", "times": "5/2", "values": "as above"}, {"step": "H2* → H2(g)", "times": "5/2", "values": "as above"}, {"step": "Ru* → Ru(s)", "values": "as above"}]}, "by_thermodynamics": {"about": "Each reactant's most favourable overall reaction by itself or with the film, whatever its rate, among the calculated solids and this network's gases, by rev-vdW-DF2's free energy at 300 °C.", "Ru(dmbd)(CO)3": {"reaction": "Ru(dmbd)(CO)3(g) → Ru(s) + 5 C(s) + 3/2 CO2(g) + 5/2 CH4(g)", "electronic energy, and free energy at 200, 300 and 400 °C with each gas at 1 bar, in eV": {"rev-vdW-DF2": [-3.3, -4.96, -5.27, -5.58], "r²SCAN+rVV10": [-3.36, -5.02, -5.33, -5.63], "optB88-vdW": [-3.24, -4.9, -5.21, -5.51], "RPBE": [-2.76, -4.42, -4.73, -5.03]}, "agreement": "The functionals agree on the sign at 300 °C, where they differ by up to 0.60 eV, or 12% of its mean size."}, "HI": "none", "H2": "none"}, "decomposition_in_the_gas": {"method": "Single points in Gaussian bases in our DFT code, on PBE0-D3(BJ) structures, for the single steps that a search with the learned potential OrbMol-v2 found likeliest. Saddles have transition-state theory's rates, and bonds that break without one a ceiling, from rejoining at every collision. The rates are for 10 Pa of the vapour in 100 Pa of N2, and are forward ones alone, so less is lost where the products rejoin. Surfaces, chains and routes of several steps aren't counted, and can be far faster. Against 5 measured rates of silanes' and aluminium alkyls' eliminations at high pressure, the rates were off by a mean factor of 18.1 in ωB97M-V, 19.8 in PBE0-D3(BJ) and 86.0 in r²SCAN-D4. As free-energy barriers, in ωB97M-V, 8 differences between them of over 0.2 eV (0.68 on average) were 29% off, and 100% had the right sign. So ωB97M-V missed our pass mark (tenfold, with differences under 50% off and 85% right in sign). No transition metal's rate was checked, nor the slowing at low pressure. These rates aren't in the simulation.", "Ru(dmbd)(CO)3": {"fastest_at_400_°C": "Ru(dmbd)(CO)3 → Ru(dmbd)(CO)2 + CO", "log10 of a ceiling on the calculated channels' forward rate per second at 200, 300 and 400 °C": {"ωB97M-V": [0.7, 3.8, 5.8], "PBE0-D3(BJ)": [-1.4, 2.1, 4.5], "r²SCAN-D4": [-1.9, 1.7, 4.2], "ωB97M(2)": [-1.0, 2.4, 4.8], "CCSD(T)": [0.2, 3.4, 5.5]}}, "HI": {"fastest_at_400_°C": "HI → H + I", "log10 of a ceiling on the calculated channels' forward rate per second at 200, 300 and 400 °C": {"ωB97M-V": [-24.1, -18.8, -15.0], "PBE0-D3(BJ)": [-24.3, -18.9, -15.1], "r²SCAN-D4": [-24.6, -19.2, -15.3], "ωB97M(2)": [-24.9, -19.4, -15.6], "CCSD(T)": [-25.1, -19.6, -15.7]}}, "H2": {"fastest_at_400_°C": "H2 → 2 H", "log10 of a ceiling on the calculated channels' forward rate per second at 200, 300 and 400 °C": {"ωB97M-V": [-39.8, -31.6, -25.8], "PBE0-D3(BJ)": [-38.0, -30.1, -24.5], "r²SCAN-D4": [-39.4, -31.3, -25.6], "ωB97M(2)": [-39.8, -31.6, -25.8], "CCSD(T)": [-40.2, -31.9, -26.1]}}}}, "simulated_growth": {"about": "Simulated every 25 °C. Growth is the metal's atoms a nm² in the last cycle, and counts from 0.15. It's unlimited, as in chemical vapour deposition, if it's over 30 or if a dose of the precursor by itself still deposits over a quarter as much after 200 to 1,900 s of it, on the shared steps, which lack any traps or routes that this cycle's add. That deposit may then still be changing, by tenfold or more. What one reactant deposits otherwise is named at about that share, and etching is a net loss of the metal. Such rates assume an endless supply of gas. Self-limited growth needn't be saturated, since the cycle may clear the residues that stop a reactant by itself. A window is where growth is self-limited, the metal's share of the deposit is within 9 at.% of the film's, the precursor doesn't go on depositing with its residues, and no foreign solid is named. One is named only if it's favoured at the end of every dose (in unlimited growth, of the precursor's), among the elements and the incomplete set of compounds, nearly all binary, that were calculated. The face also has to hold over one atom a nm² of each of its foreign elements, even if only in whole ligands, so a solid may be favoured within a window too. Of several, the one that gains most for each of its atoms is named, though another may be more stable. All four functionals put every checked deposition from a halide, a carbonyl or RuO4 too far uphill, by about half of its enthalpy's mean size, so a lack of growth, or etching, may be false even where they agree.", "doubt": "The precursor's carbon has no sink in the model's main runs, so any that stays shuts the face, and limits the growth by assumption. A lack of deposition by the precursor alone, or a window's upper end, is therefore no sign that it's stable. In the other limit, if its carbon can also become graphite with no barrier, which may be too easy, the precursor alone first goes on depositing at 275 °C in rev-vdW-DF2. Only bare C atoms and chains become graphite, so any other fragments can jam the face, and delay that by over 100 K.", "rev-vdW-DF2": {"outcomes": {"50 to 200 °C": "no growth of Ru, with solid C favoured", "225 to 650 °C": "self-limited growth, with solid C favoured"}, "°C": [100, 150, 200, 250, 300, 350, 400], "Ru in a cycle": [0, 0, 0.1, 0.9, 1.3, 1.7, 2.0], "Ru from the precursor alone, with no sink for its carbon": [0.0057, 0, 0, 0, 0, 0, 0.035], "the same if its residues can form solids": [0.0057, 0, 0, 0, 0, 0, 0.06], "Ru from the precursor alone, if its residues can form solids, and its carbon graphite, with no barrier": [0.013, 0, 0, 0.0069, 3.7, 5.2, 38], "C left in broken ligands by its first dose": [9.9, 16, 17, 18, 17, 17, 17], "at_200_°C_where_the_cycles_give_no_growth": {"left_on_each_nm2": {"I*": 6.9, "CH3C(C)CCH*": 3.0, "CH*": 1.6, "CHC*": 0.17}, "most_limiting_step": "CH3C(C)CCH2* → CH3CC* + CH2C*, in the dose and purge of H2. Its barrier on the bare face is 0.90 eV. Made ten times faster both ways, it raises the growth a few cycles later from 0.1 to 0.43, the most of 26 tried that pile up no residue. Over the last 20 of 200 more cycles the mean growth is 0.44 with that haste, and 0.1 without."}}, "r²SCAN+rVV10": {"outcomes": {"50 to 200 °C": "no growth of Ru, with solid C favoured", "225 to 275 °C": "self-limited growth, with solid C favoured", "300 to 500 °C": "self-limited growth", "525 to 650 °C": "self-limited growth; the precursor by itself deposits more if its residues can form RuC (which is unstable to its elements at 300 °C, and so stands for an impure film)"}, "°C": [100, 150, 200, 250, 300, 350, 400], "Ru in a cycle": [0.0076, 0, 0.11, 1.2, 2.2, 2.5, 2.6], "Ru from the precursor alone, with no sink for its carbon": [0.008, 0, 0, 0, 0, 0, 0.0066], "Ru from the precursor alone, if its residues can form solids, and its carbon graphite, with no barrier": [0.0092, 0, 0, 0, 3.7, 4.0, 9.9], "C left in broken ligands by its first dose": [10, 12, 18, 18, 18, 17, 17], "at_200_°C_where_the_cycles_give_no_growth": {"left_on_each_nm2": {"I*": 6.9, "CH3C(C)CCH*": 3.1, "H*": 1.5, "CH*": 1.1}, "most_limiting_step": "CH3* + H* → CH4*, in the dose and purge of H2. Its barrier on the bare face is 1.28 eV. Made ten times faster both ways, it raises the growth a few cycles later from 0.11 to 2, the most of 23 tried that pile up no residue. Over the last 20 of 200 more cycles the mean growth is 2 with that haste, and 0.11 without."}}, "optB88-vdW": {"outcomes": {"50 to 175 °C": "no growth of Ru, with solid C favoured", "200 to 450 °C": "self-limited growth, with solid C favoured", "475 to 650 °C": "self-limited growth, with solid C favoured; the precursor by itself deposits more if its residues can form RuC (which is unstable to its elements at 300 °C, and so stands for an impure film)"}, "°C": [100, 150, 200, 250, 300, 350, 400], "Ru in a cycle": [0, 0, 0.5, 1.1, 1.9, 2.4, 2.5], "Ru from the precursor alone, with no sink for its carbon": [0, 0, 0, 0, 0, 0.011, 0.17], "the same if its residues can form solids": [0, 0, 0, 0, 0, 0.012, 0.24], "Ru from the precursor alone, if its residues can form solids, and its carbon graphite, with no barrier": [0, 0, 0, 0, 3.6, 4.8, 28], "still_changing_in_the_last_cycle": "175 °C", "C left in broken ligands by its first dose": [10, 17, 17, 17, 17, 17, 17], "at_175_°C_where_the_cycles_give_no_growth": {"left_on_each_nm2": {"I*": 6.9, "CH3C(C)CCH*": 3.6, "CH*": 0.17}, "most_limiting_step": "CH3C(C)CCH2* → CH3CC* + CH2C*, in the dose and purge of H2. Its barrier on the bare face is 0.92 eV. Made ten times faster both ways, it raises the growth a few cycles later from 0.0067 to 0.33, the most of 24 tried that pile up no residue. Over the last 20 of 200 more cycles the mean growth is 0.33 with that haste, and 0.0023 without."}}, "RPBE": {"outcomes": {"50 to 200 °C": "no growth of Ru, with solid C favoured", "225 to 625 °C": "self-limited growth, with solid C favoured", "650 °C": "self-limited growth"}, "°C": [100, 150, 200, 250, 300, 350, 400], "Ru in a cycle": [0, 0.049, 0.12, 0.34, 0.4, 0.24, 0.23], "Ru from the precursor alone, with no sink for its carbon": [0, 0, 0, 0, 0, 0, 0], "Ru from the precursor alone, if its residues can form solids, and its carbon graphite, with no barrier": [0, 0, 0.59, 4.9, 51, 190, 560], "C left in broken ligands by its first dose": [6.9, 11, 12, 11, 8.9, 5.8, 4.1], "at_200_°C_where_the_cycles_give_no_growth": {"left_on_each_nm2": {"I*": 4.9, "C*": 3.9}, "most_limiting_step": "CH2CH* + H* → C2H4*, in the dose and purge of H2. Its barrier on the bare face is 0.58 eV. Made ten times faster both ways, it raises the growth a few cycles later from 0.12 to 0.41, the most of 23 tried that pile up no residue. Over the last 20 of 200 more cycles the mean growth is 0.41 with that haste, and 0.12 without."}}, "rev-vdW-DF2, if every adsorbate crowds every other": {"50 to 275 °C": "no growth of Ru, with solid C favoured", "300 to 350 °C": "no growth of Ru", "375 °C": "self-limited growth, with solid C favoured", "400 °C": "self-limited growth, with solid C favoured; the precursor by itself deposits more if its residues can form RuC (which is unstable to its elements at 300 °C, and so stands for an impure film)", "425 to 575 °C": "unlimited growth, with solid C favoured; the precursor by itself deposits more if its residues can form RuC (which is unstable to its elements at 300 °C, and so stands for an impure film)", "600 to 650 °C": "self-limited growth; the precursor by itself deposits more if its residues can form RuC (which is unstable to its elements at 300 °C, and so stands for an impure film)"}, "rev-vdW-DF2, if a metal atom can join or leave the film with one halogen, as at a kink": {"50 to 200 °C": "no growth of Ru, with solid C favoured", "225 to 650 °C": "self-limited growth, with solid C favoured"}}, "one_simulated_cycle": {"about": "Cycle 5 of rev-vdW-DF2's simulation at 325 °C, on each nm². Only the largest amounts are given.", "doses": [{"dose": "Ru(dmbd)(CO)3", "gases_given_off_less_taken_up": {"CO(g)": 4.6, "H2(g)": 3.3, "Ru(dmbd)(CO)3(g)": -1.6, "C2H2(g)": 0.25}, "left_after_its_purge": {"I*": 6.9, "CH3C(C)CCH*": 2.0, "C2*": 1.9, "CH*": 0.85, "CHC*": 0.68}}, {"dose": "HI", "gases_given_off_less_taken_up": {"HI(g)": -23, "I2(g)": 12, "H2(g)": 11, "I(g)": 0.031, "C2H2(g)": 0.0084}, "left_after_its_purge": {"I*": 6.9, "CH3C(C)CCH*": 2.4, "C2*": 1.2, "CH*": 0.44, "CHC*": 0.44, "C*": 0.17}}, {"dose": "H2", "gases_given_off_less_taken_up": {"H2(g)": -7.0, "CH4(g)": 2.9, "C2H4(g)": 2.9, "CH3CHCH2(g)": 0.06}, "left_after_its_purge": {"I*": 6.9, "C*": 1.8, "C2*": 1.8, "CHC*": 0.65, "CH*": 0.33}}]}, "simulated_window_up_to_400_°C": {"rev-vdW-DF2": "none", "r²SCAN+rVV10": "300 to 400 °C", "optB88-vdW": "none", "RPBE": "none", "agreement": "The functionals disagree on whether there is one.", "rev-vdW-DF2, if every adsorbate crowds every other": "none", "rev-vdW-DF2, if a metal atom can join or leave the film with one halogen, as at a kink": "none", "what the precursor's own deposition leaves of each window if its carbon can also become graphite with no barrier": {"r²SCAN+rVV10": "none"}, "self-limited growth, without the window's other conditions": {"rev-vdW-DF2": "225 to 400 °C", "r²SCAN+rVV10": "225 to 400 °C", "optB88-vdW": "200 to 400 °C", "RPBE": "225 to 400 °C"}}}